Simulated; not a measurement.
{"formula": "SrMo4O12", "space_group": "Im-3m", "property": "magnetic ground state among collinear orders", "method": {"name": "r²SCAN+U (U = 2.7 eV on Mo)", "program": "dft", "known_error": "On oxides and halides with a U in our tests, it told rightly whether a magnet has a net moment or is an antiferromagnet in 158 of 184, missed measured ordered moments by 0.3 μB on average, and gave an order to 10 of 11 that really have none. Its competing phases and elements may have used any of our builds. Put on one zero, their energies agreed within 0.13 meV per atom in nine of ten, but about one magnetic run in fifty ended in another state."}, "notes": ["The moments are spins alone, and a site's is that within a sphere whose radius is about 0.4 of its atom's shortest bond.", "The polarisation is averaged over about 0.1 eV.", "This is the lowest state found from six collinear starts."], "caution": "Some of these results are doubtful; see the notes after them.", "structure": {"cell": {"a": 7.673}, "sites": [["Sr", "2a", 0, 0, 0], ["Mo", "8c", 0.25, 0.25, 0.25], ["O", "24h", 0, 0.2464, 0.2464]], "relaxed_in": "r²SCAN+U (U = 2.7 eV on Mo)", "starting_structure": "a calculated one from the Alexandria database"}, "values": {"magnetic_order": "ferromagnetic", "kind_of_order_is_decided_in_this_method": false, "net_moment_μB_per_formula_unit": 0.51, "magnetisation_T": 0.026, "site_moments_μB": {"Mo": 0.1}, "spin_polarisation_at_fermi_level_percent": 5}, "ground_state": {"method": "r²SCAN+U", "program": "dft", "energy_above_hull_meV_per_atom": 91}, "notes_on_the_results": {"notes": ["Its moments are too faint for the states to be ranked, so the kind of order isn't decided.", "The pairs that O bridges at over 140° are Mo–O–Mo at 3.84 Å (178°).", "The crystal comes out as a metal with its U, which suits insulators: a U favours moments, and an order of charges or orbitals that would open a gap can be missed."]}}